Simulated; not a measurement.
{"formula": "LiMgPO4", "space_group": "Pnma", "property": "relaxed structure and formation energy", "method": {"name": "r²SCAN", "program": "dft", "known_error": "On oxides and halides in our tests, it missed measured formation enthalpies by 0.07 eV per atom and volumes by 1% on average. Its competing phases and elements may have used any of our builds. Put on one zero, their energies agreed within 0.13 meV per atom in nine of ten, but about one magnetic run in fifty ended in another state."}, "notes": ["A learned potential took the relaxation's first steps, and DFT finished it. No distortion of lower symmetry was looked for, except any that an order of spins or orbitals brings, so the crystal may be unstable against one.", "The hull is built from a list of measured and predicted phases of these elements, in the same method. Most of those were relaxed by a learned potential and then loosely by DFT, which in a few left the potential's cell as it was.", "A label such as O1 counts that element's sites, in the structure's order.", "The formation energy is relative to bcc Li, hcp Mg, black P (measured enthalpies usually start from red P or else from white P, which lies higher) and O₂ molecules.", "Our list of phases has no other structure of this formula, so none was compared.", "The gap in r²SCAN is typically 20 to 30% too narrow, by our tests."], "values": {"formation_energy_eV_per_atom": -2.772, "energy_above_hull_meV_per_atom": 0, "cohesive_energy_eV_per_atom": 5.35, "band_gap_eV": 6.48, "gap_is_direct": true, "least_direct_gap_eV": 6.48, "density_g_per_cm3": 3.01, "volume_Å3_per_atom": 9.96, "magnetic_order": "none", "dimensions_of_bonding": 3, "is_polar": false, "nearest_neighbours_Å": {"P–O": 1.52, "Mg–O": 2.04, "Li–O": 2.09}, "neighbours": {"Li": "6 O (2 at 2.09, 2 at 2.14 and 2 at 2.16 Å) [LiO₆ octahedron, angles 72 to 108°]", "Mg": "6 O at 2.04 to 2.17 Å [MgO₆ octahedron, angles 68 to 115°]", "P": "4 O (1 at 1.52, 1 at 1.54 and 2 at 1.56 Å)", "O1": "1 P at 1.54 Å, 1 Mg at 2.04 Å and 2 Li at 2.09 Å", "O2": "1 P at 1.52 Å, 1 Mg at 2.11 Å and 2 Li at 2.16 Å", "O3": "1 P at 1.56 Å, 2 Mg at 2.05 and 2.17 Å and 1 Li at 2.14 Å"}, "shortest_distances_of_other_pairs_Å": {"Li–Li": 2.95, "Li–Mg": 3.17, "Mg–Mg": 3.8}, "lowest_mixture_of_other_formulas": [{"formula": "Mg3(PO4)2", "space_group": "P2_1/c", "share_of_atoms": 0.619, "formation_energy_eV_per_atom": -2.855, "structure_is_from": "the Materials Project"}, {"formula": "Li3PO4", "space_group": "Pmn2_1", "share_of_atoms": 0.381, "formation_energy_eV_per_atom": -2.588, "structure_is_from": "the Materials Project"}], "energy_above_that_mixture_meV_per_atom": -19}, "measured": ["Measured at an unlisted temperature: a = 10.147 Å, b = 5.909 Å and c = 4.692 Å (Journal of Crystallographic and Spectroscopic Research 12, 99, 1982; COD 1530053). The relaxed volume is 0.9% smaller. In the measured cell, the relaxed fractional coordinates put every atom within 0.02 Å of its measured place.", "Measured: volume 10.05 Å³/atom (diffraction)."], "structure": {"cell": {"a": 10.118, "b": 5.891, "c": 4.679}, "sites": [["Li", "4a", 0, 0, 0], ["Mg", "4c", 0.2226, 0.25, 0.4821], ["P", "4c", 0.4057, 0.25, 0.9165], ["O", "4c", 0.0478, 0.25, 0.7012], ["O", "4c", 0.3996, 0.25, 0.242], ["O", "8d", 0.1658, 0.5432, 0.2791]], "relaxed_in": "r²SCAN", "before_relaxation": {"source": "a measured one from the Crystallography Open Database", "space_group": "Pnma", "cell": {"a": 10.147, "b": 5.909, "c": 4.692}, "sites": [["Li", "4a", 0, 0, 0], ["Mg", "4c", 0.2217, 0.25, 0.482], ["P", "4c", 0.4048, 0.25, 0.9169], ["O", "4c", 0.0463, 0.25, 0.6986], ["O", "4c", 0.3983, 0.25, 0.241], ["O", "8d", 0.1664, 0.5442, 0.2804]]}}, "notes_on_the_results": {"notes": ["Through its 6 O, Li shares edges with 2 Li, 2 Mg and 2 P, and corners with 4 Mg and 2 P. Through its 6 O, Mg shares edges with 2 Li and 1 P, and corners with 4 Li, 4 Mg (Mg–O–Mg 129°) and 4 P. Through its 4 O, P shares edges with 2 Li and 1 Mg, and corners with 2 Li and 4 Mg.", "The relaxed crystal is itself among the listed phases, one from the Materials Project, and the Materials Project or the COD lists a sample in its space group.", "No moments survive from a start with parallel spins.", "The band gap is direct, at Γ."]}, "run_times": {"relaxation_and_ground_state": ["The learned potential PET-MAD, first guess at the structure, which DFT may not use (28 atoms): 13 s on 4 vCPUs (AMD EPYC).", "r²SCAN single point (28 atoms, 36 k-points, spin-polarised): 53 s on 4 vCPUs (Intel Xeon).", "r²SCAN single point (28 atoms, 144 k-points): 9 s on 16 vCPUs (AMD EPYC).", "r²SCAN relaxation (28 atoms, 36 k-points, 5 steps): 7 s on 16 vCPUs (AMD EPYC).", "r²SCAN single point with band energies (28 atoms, 36 k-points, bands at 72 k-points): 15 s on 16 vCPUs (Intel Xeon).", "r²SCAN single point with band energies (28 atoms, 36 k-points, bands at 4 k-points): 6 s on 4 vCPUs (AMD EPYC).", "Together these used 13 vCPU-minutes."]}}